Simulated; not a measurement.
{"formula": "Gd2V2O7", "space_group": "C2", "property": "surface energy and band edges", "of": {"face": "(0 0 1)", "termination": "half a plane of O, with V at 0.46 Å beneath it as cut"}, "method": {"name": "r²SCAN+U (U = 1 eV on V) on a slab", "program": "dft"}, "notes": ["The cut leaves half of one plane on each side, and a face that ends in a whole plane can have very different values.", "The cut breaks 9.2 V–O (1.78 to 1.80 Å) bonds per nm², for the two new faces together.", "In the slab, the orbitals that have a U started from the crystal's own filling. The free atoms were slightly shaken. The outer ions' other fillings weren't searched, and one may lie lower.", "The remaining notes are on the crystal's structure and ground state.", "The crystal's structure is within 0.1 Å of space group C2/m.", "In our tests on oxides, the gap in r²SCAN with a U missed measured ones by 0.5 eV on average, and was about as often too wide as too narrow.", "r²SCAN+U can choose the wrong magnetic order, or give one to a crystal that really has none.", "With a U, an order of the d orbitals can distort a crystal far more than it really does."], "caution": "Some of these results are doubtful; see the notes after them.", "structure": {"cell": {"a": 6.91, "b": 9.417, "c": 5.131, "beta": 101.19}, "sites": [["Gd", "2a", 0, 0, 0], ["Gd", "2a", 0, 0.3843, 0], ["V", "4c", 0.236, 0.6909, 0.4077], ["O", "2b", 0, 0.6897, 0.5], ["O", "4c", 0.0931, 0.1941, 0.2782], ["O", "4c", 0.2339, 0.5359, 0.2084], ["O", "4c", 0.236, 0.8526, 0.2179]], "relaxed_in": "r²SCAN+U (U = 1 eV on V)", "starting_structure": "a calculated one from the Alexandria database", "slab": {"atoms": 66, "thickness_A": 15.1, "surface_cell": {"a": 6.91, "b": 9.42, "gamma": 90.0}}}, "values": {"surface_energy_J_per_m2": null, "ionisation_energy_eV": null, "electron_affinity_eV": null}, "ground_state": {"method": "r²SCAN+U", "program": "dft", "energy_above_hull_meV_per_atom": 114, "magnetic_order": "ferrimagnetic", "kind_of_order_is_decided_in_this_method": false}, "notes_on_the_results": {"notes": ["Those differ slightly, which adds to the error of any difference between the runs, and can by itself fail a check.", "The slab, or the cell that it's set against, may not have kept the crystal's state of spins and orbitals. So its figures are unreliable, and none is given as a value.", "The slab is bare and stoichiometric. A learned potential (PET-OMat, with Tb for Gd) chose its cut and starting positions, from which r²SCAN+U relaxed it.", "The remaining notes are on the crystal's structure and ground state.", "The crystal's relaxation began in space group C2/m with 11 atoms in the primitive cell, and didn't keep that symmetry.", "Another structure of this formula, one from the Materials Project in space group Fd-3m, lies 53 meV per atom below the crystal.", "The magnetic order is undecided, since the lowest states are too close to rank with confidence.", "The gap depends on the order: in r²SCAN+U and on the same k-points, another state, with opposed spins and no net moment, has a gap that is 0.16 eV wider."], "on_the_method": {"known_error": "None applies, since it gives no value."}}, "run_times": {"this_property": ["The learned potential PET-OMat, first guess at the structure, which DFT may not use (11 atoms): 9 s on 4 vCPUs (AMD EPYC).", "The learned potential PET-OMat, screening and relaxations of candidate slabs, 5 runs (at most 96 atoms): from 1.8 min (1 face) to 7.7 min (14 faces) on 16 vCPUs, summing to 17 min.", "r²SCAN+U single point (44 atoms, 25 k-points, spin-polarised, cell with vacuum): 11 min on 32 vCPUs (Intel Xeon).", "r²SCAN+U single point, 26 runs (spin-polarised): from 13 s (11 atoms, 175 k-points) to 15 min (110 atoms, 15 k-points, cell with vacuum) on 16 vCPUs (AMD EPYC), summing to 95 min.", "r²SCAN+U relaxation in a fixed cell, 11 runs (spin-polarised): from 61 s (11 atoms, 176 k-points, 10 steps) to 24 min (88 atoms, 8 k-points, cell with vacuum, 9 steps) on 16 vCPUs (AMD EPYC), summing to 70 min.", "r²SCAN+U single point with band energies (44 atoms, 25 k-points, bands at 38 k-points, spin-polarised, cell with vacuum): 9.1 min on 16 vCPUs (Intel Xeon).", "r²SCAN+U single point with band energies, 2 runs (11 atoms, bands at 1 k-point, spin-polarised): 20 s (48 k-points) and 41 s (135 k-points) on 4 vCPUs (AMD EPYC).", "HSE06 single point with band energies (11 atoms, 48 k-points, bands at 6 k-points, spin-polarised): 30 s on 16 vCPUs (AMD EPYC).", "HSE06 single point (33 atoms, 9 k-points, spin-polarised, cell with vacuum): 46 min on 16 vCPUs (AMD EPYC).", "Together these used 69 vCPU-hours.", "These runs were for 9 cuts of its faces together."]}}